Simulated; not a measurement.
{"formula": "SrPu4O12", "space_group": "C2/m", "property": "effective masses", "method": {"name": "r²SCAN without spin–orbit coupling or phonons, as the bare bands' conductivity masses, averaged over each edge's carriers at 300 K", "program": "The DFT code and BoltzTraP2 26.3.1"}, "notes": ["A carrier's mass is the harmonic mean over directions.", "The distance to the next band is the least at one k-point, among the states within 0.1 eV of the edge.", "The moments are held in their order, which a real crystal may have lost at 300 K. Another order, even of nearly the same energy, can halve or double a heavy mass.", "Values are capped at 50 mₑ. A heavier mass is only rough, and the interpolation's noise can make it far too light.", "In reality an actinide's 5f bands are much changed by spin–orbit coupling and by correlation, which are left out, so the figures for any edge that is made of them are only a rough guide.", "The remaining notes are on the crystal's structure and ground state.", "A partly filled 5f shell has several states in r²SCAN, and a calculation can end in one that is up to 0.1 eV per atom above the lowest, with another gap and another ranking of the magnetic orders. An order of the 5f electrons can distort a crystal far more here than it really does: in our tests it strained a cubic one by 3.5%.", "r²SCAN puts the filled 5f levels of plutonium too high and the empty ones too low, so the real gap may be much wider than r²SCAN's, as it was by 1.5 to 2 eV in our tests of three dioxides.", "r²SCAN can choose the wrong magnetic order, or give one to a crystal that really has none."], "caution": "Some of these results are doubtful; see the notes after them.", "values": {"electron_mass_mₑ": 6.1, "electron_masses_by_direction_mₑ": {"along b": 2.2, "normal to the ab plane": 25, "along a": "over 50"}, "electron_density_of_states_mass_mₑ": 6.9, "effective_density_of_conduction_states_at_300_K_per_cm3": 4.5e+20, "distance_to_the_next_conduction_band_of_its_spin_eV": 0.13, "hole_mass_mₑ": 4.1, "hole_masses_by_direction_mₑ": {"along b": 1.7, "normal to the ab plane": 7.7, "along a": "over 50"}, "hole_density_of_states_mass_mₑ": 5.4, "effective_density_of_valence_states_at_300_K_per_cm3": 3.1e+20, "distance_to_the_next_valence_band_of_its_spin_eV": 0.02}, "structure": {"cell": {"a": 11.615, "b": 8.303, "c": 8.3, "beta": 134.15}, "sites": [["Sr", "2a", 0, 0, 0], ["Pu", "4e", 0.25, 0.25, 0], ["Pu", "4f", 0.25, 0.25, 0.5], ["O", "4i", 0.2326, 0, 0.4333], ["O", "4i", 0.2442, 0, 0.0496], ["O", "8j", 0.0196, 0.2459, 0.8189], ["O", "8j", 0.2178, 0.2121, 0.6847]], "relaxed_in": "r²SCAN", "starting_structure": "a calculated one from the Alexandria database"}, "ground_state": {"method": "r²SCAN", "program": "dft", "energy_above_hull_meV_per_atom": 121, "magnetic_order": "antiferromagnetic", "kind_of_order_is_decided_in_this_method": false}, "notes_on_the_results": {"notes": ["Electrons: 2.21 mₑ along b, 24.8 normal to the ab plane and 4100 along a, with a harmonic mean of 6.10. Their density-of-states mass, with all bands and valleys, is 6.86 mₑ. At the edge's own wavevector, the next band of its spin lies 0.30 eV higher. Among the states within 0.1 eV of the edge, that vertical distance falls to about 0.13 eV.", "Holes: 1.67 mₑ along b, 7.70 normal to the ab plane and 3900 along a, with a harmonic mean of 4.12. Their density-of-states mass, with all bands and valleys, is 5.36 mₑ. At the edge's own wavevector, the next band of its spin lies 0.07 eV lower. Among the states within 0.1 eV of the edge, that vertical distance falls to about 0.02 eV.", "The gap of these bands, 0.42 eV, is well under HSE06's, 2.01, so their edges may be other states than the real ones, or have other shapes.", "The magnetic cell is twice as large as the crystal's primitive cell. That folds the bands, so the next band can be the same one, brought from another wavevector.", "The remaining notes are on the crystal's structure and ground state.", "The crystal's relaxation began in space group I4/mmm with 17 atoms in the primitive cell, and didn't keep that symmetry.", "The ground state's moments on plutonium are the spins alone, without the orbital moments that spin–orbit coupling brings. The real moments on plutonium, and their order, may be quite different, or they may vanish.", "Against the structure on which the magnetic orders were first compared, the lowest one's relaxation strains the crystal by up to 1.4% and shifts atoms by up to 0.28 Å.", "The ground state's band edges weren't searched for again with spin–orbit coupling, so its gap with that may be too wide.", "Its orders lie further apart than couplings of spins could put them, mostly by their fillings of the 5f orbitals, so the order is in doubt."], "on_the_method": {"known_error": "We have no test on magnets or on bands as narrow as its electrons' and holes', whose masses depend strongly on the functional, and whose real carriers often hop as small polarons."}}, "run_times": {"this_property": ["r²SCAN single point with band energies, 8 runs (34 atoms, 75 k-points, spin-polarised): from 12 min (bands at 1 k-point) to 30 min (bands at 218 k-points) on 16 vCPUs (Intel Xeon), summing to 2.5 h.", "BoltzTraP2, band interpolation and Boltzmann transport (34 atoms, 18 bands, 427 irreducible k-points): 4 s on 4 vCPUs (AMD EPYC).", "Together these used 41 vCPU-hours."]}}